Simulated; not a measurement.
{"subject": "A step of wet etching: the Ge–H bond of GeH₂(GeH₃)–H, attacked in water by peracetic acid with HF, as an oxidant, with 3 further water molecules", "context": "The cluster is a free molecule that stands for one site of germanium, with no lattice to hold it. The etchant is met in mixtures of HF, H₂O₂ and acetic acid. Clusters and etchants are crossed systematically, so this needn't be a workable etch, and one step's rate isn't a film's etch rate.", "cluster_smiles": "[GeH3][GeH2:1][H:2]", "etchant_smiles": "[OH:3][O:4]C(C)=O.F", "numbered_atoms": "1 is the centre, 2 leaves it, and 3 or an atom like it attacks, and parts from 4. Protons on N, O, S and halogens are free to move, so the names are of the starting forms.", "total_charge": 0, "method": {"search": "A learned potential (OrbMol-v2), with a correction for the solvent that we fitted to DFT, searched at random for the complexes, intermediates and saddles, with protons passing directly or by way of the other molecules. It kept only paths on which the named etchant breaks the named bond, though a water may bind the centre too, and which leave the cluster's other bonds whole. So an attack by another of the molecules, on another bond or on a capping group may be faster. Most of that search ran on a quicker network that we taught to copy the potential, which then refined the lowest. All structures are closed shells, so no path by way of radicals, or of the solid's own electrons and holes, was searched.", "structures_and_vibrations": "B3LYP-D4 in PySCF, in a C-PCM continuum of water with SMD's radii (but at least 2 Å for metals), then converged the lowest candidates, followed each saddle downhill to both its ends by relaxations in short steps, and gave the vibrations, by differences of its forces. Its basis is def2-SVP on H to F, and def2-TZVP on heavier atoms without the main groups' f functions, with diffuse functions on N, chalcogens and halogens. Every structure, vibration and energy here is from DFT or beyond. ", "energies": "Final energies are single points by PySCF, in the def2-TZVPD basis with density fitting, in SMD's continuum of water at 25 °C, with SMD18's radii for Br and I and at least 2 Å for each metal. Elements past Kr have def2's scalar-relativistic core potentials, and there is no other relativity, no spin–orbit coupling and no counterpoise correction. The second continuum is C-PCM, with 1.2 times the van der Waals radii (1.32 Å for H, and at least 2.4 Å for metals) and no surface tensions. The values in a vacuum are on the same structures. There most ions with two or more negative charges don't bind their last electrons, which only the basis holds in. CCSD(T) is a composite estimate of its basis limit in a vacuum, with ωB97M-V's solvation energy added: Hartree–Fock in quadruple zeta, MP2's correlation extrapolated from triple and quadruple zeta (both by PySCF), and Psi4's DLPNO-CCSD(T) less its local MP2 in triple zeta, with its normal cut-offs, but for a tight one on pairs and looser ones on triples. The bases are jun-cc-pV(n+d)Z for H, B to F and Al to Cl, cc-pwCVnZ for the d block, and aug-cc-pwCVnZ less its highest diffuse shell for the heavier p block, with core potentials from Cu on. The d block's outer cores and the heavier p block's d shells are correlated, and other cores are frozen. On 14 small reactions of ours, the local approximation was 0.014 eV (0.6% of their mean size) from canonical CCSD(T) on average, and at most 0.04 eV (3%), and bound every complex a little too weakly.", "charges_and_bond_orders": "Charges, Wiberg's bond orders (both in intrinsic atomic orbitals) and frontier levels are ωB97M-V's in SMD. Atoms are numbered by their lines in that point's own structure, and angles are in degrees.", "free_energies": "A free energy adds to each method's energy the zero-point and thermal terms of a rigid rotor and harmonic oscillator, with Grimme's free-rotor entropy for soft modes, at 1 mol/L. Each state is the lowest arrangement that was found for it, with no symmetry number or entropy of conformers, so values are for one bond. Changes of conformer and of hydrogen bonds, the moves of protons away from an intermediate's centre or within the reactants' and products' complexes, and a metal's uptake of water are all taken to be fast.", "barriers_and_rates": "The barrier is the largest rise in free energy along the path, from the separate reactants, their complex, or any intermediate that is reached before that rise's top. B3LYP-D4, with estimated thermal terms, judges which minima off the path are so reached. But where such a minimum seemed deep enough to raise the barrier, and its way in lay within about 30 kJ/mol of that top, ωB97M-V at 25 °C settles it for all methods. Every method's barrier is along the path that is lowest by ωB97M-V, which needn't be its own lowest. Rates are Eyring's, with no tunnelling or recrossing. The continuum is that of pure water at 25 °C at every temperature, which is a rough stand-in for a hot or concentrated bath, and its own entropy is counted in the energy. Bringing molecules together costs a gas's entropy here, so a barrier from the separate reactants probably grows too fast with temperature, by roughly 15 kJ/mol in 100 K, and these rates give no reliable activation energy."}, "known_errors": "These calculations missed their check against measurements, in every method. On 31 measured rates of molecules in water, ωB97M-V's barriers are 13 kJ/mol (17%) off on average, which is over a hundredfold in rate. It orders 49 of 53 clearly different pairs of molecules' rates rightly, but its differences are about as far off as the measured ones are large. Against 19 etch rates of Si, Ge and their compounds, each taken as one site's barrier, it's 27 kJ/mol (30%) off, and orders only 16 of 21 clear pairs rightly, so it doesn't predict selectivities. Its 22 activation energies are 30 kJ/mol (51%) too low on average. No molecule tested an oxidation, fluoride's attack on Si, or any bond of Si or Ge but Si–O, and nothing tested HfO₂, ZrO₂, a low-k film or any III–V compound but AlN. For bonds of Ge, ωB97M-V rightly makes SiGe slower than Si in TMAH, but with a barrier 40 kJ/mol (46%) too high. That of Ge in H₂O₂ is 57 (83%) too high, which wrongly makes it slower than Si there, though it really etches far faster. In our oxidations by peroxides, ωB97M-V is on average 14 kJ/mol (about 12% of the barrier) above CCSD(T) at 100 highest saddles whose O–O is over 1.7 Å, by up to 49, but on average level with it at 292 shorter ones. So a barrier with a long O–O is probably too high, and its choice between two mechanisms with unlike O–O lengths is unreliable. The products' complex is the lowest oxidised form that was found, which may lie further steps beyond the last saddle. In our own tests, three new searches in place of the one, with an earlier and less thorough way of following them up, moved 102 barriers by 4 kJ/mol (6%) on average, 13 of them by over 10, and by at most 26. Converging and vibrating the structures again in a triple-zeta basis on every atom moved 21 smaller cases' barriers by 1.2 kJ/mol (1.4%) on average, and by at most 4. The forces leave out the grid's response. Adding it, on a finer grid, moved 34 structures' free energies by 0.3 kJ/mol on average (0.4% of a typical barrier), and by at most 3.", "separate_reactants": {"about": "The zero of every level is the cluster alone at 1 mol/L, and the etchant together with its waters at 1 mol/L, each in the continuum. That leaves out the coming together of C₂H₄O₃ and HF from a dilute bath, whose free energy is +7 kJ/mol by ωB97M-V at 1 mol/L, from three waters round each.", "cluster": {"centre": "Ge2", "centre's_charge": 0.27, "centre's_neighbours": [{"atoms": "Ge2–H6", "group": "H, which leaves", "length_ang": 1.543, "bond_order": 0.97, "charge": -0.09}, {"atoms": "Ge2–Ge1", "group": "GeH₃", "length_ang": 2.433, "bond_order": 1.0, "charge": 0.27, "angle_from_the_leaving_atom": 111}, {"atoms": "Ge2–H7", "group": "H", "length_ang": 1.543, "bond_order": 0.97, "charge": -0.09, "angle_from_the_leaving_atom": 108}, {"atoms": "Ge2–H8", "group": "H", "length_ang": 1.543, "bond_order": 0.97, "charge": -0.09, "angle_from_the_leaving_atom": 108}], "highest_filled_eV": -9.832, "lowest_empty_eV": 1.434}, "etchant_with_its_waters": {"molecules": "C₂H₄O₃ + HF + 3 H₂O", "highest_filled_eV": -11.069}}, "mechanism": "oxidation in one step", "lowest_path_found": [{"point": "the reactants' complex", "molecules": "C₂H₄O₃ + Ge₂H₆ + HF + 3 H₂O", "free_energy_at_25_C_kJ_per_mol": {"ωB97M-V": 25.0, "PBE0-D3(BJ)": 23.3, "r²SCAN-D4": 25.8, "LC-ωPBE-D3(BJ)": 22.6, "ωB97M-V in C-PCM": 33.0}, "energy_without_thermal_terms_by_ωB97M-V_kJ_per_mol": -21.9, "centre": "Ge2", "centre's_charge": 0.26, "centre's_neighbours": [{"atoms": "Ge2–H3", "group": "H, which leaves", "length_ang": 1.541, "bond_order": 0.97, "charge": -0.09}, {"atoms": "Ge2–Ge1", "group": "GeH₃", "length_ang": 2.432, "bond_order": 1.0, "charge": 0.26, "angle_from_the_leaving_atom": 111}, {"atoms": "Ge2–H16", "group": "H", "length_ang": 1.54, "bond_order": 0.97, "charge": -0.09, "angle_from_the_leaving_atom": 109}, {"atoms": "Ge2–H17", "group": "H", "length_ang": 1.544, "bond_order": 0.97, "charge": -0.09, "angle_from_the_leaving_atom": 108}], "imaginary_modes_counted_as_real_per_cm": ["1i"]}, {"point": "saddle 1", "what": "Between the two ends of its descents, Ge2–O4 forms, H3–O4 forms, Ge2–H3 breaks, O4–O5 breaks, H18 moves from O4 to O12 and H22 moves from F9 to O10.", "unstable_mode_per_cm": "806i", "that_mode_mostly_changes": ["H3–O4", "Ge2–H3"], "free_energy_at_25_C_kJ_per_mol": {"ωB97M-V": 131.2, "PBE0-D3(BJ)": 100.4, "r²SCAN-D4": 69.5, "LC-ωPBE-D3(BJ)": 147.9, "ωB97M-V in C-PCM": 143.5}, "energy_without_thermal_terms_by_ωB97M-V_kJ_per_mol": 90.6, "centre": "Ge2", "centre's_charge": 0.33, "centre's_neighbours": [{"atoms": "Ge2–H3", "group": "H, which leaves", "length_ang": 1.635, "bond_order": 0.67, "charge": 0.01}, {"atoms": "Ge2–Ge1", "group": "GeH₃", "length_ang": 2.435, "bond_order": 0.99, "charge": 0.29, "angle_from_the_leaving_atom": 109}, {"atoms": "Ge2–O4", "group": "OH(O)", "length_ang": 2.977, "bond_order": 0.11, "charge": -0.43, "hydrogen_bonds_accepted": 0, "angle_from_the_leaving_atom": 11}, {"atoms": "Ge2–H16", "group": "H", "length_ang": 1.543, "bond_order": 0.96, "charge": -0.07, "angle_from_the_leaving_atom": 104}, {"atoms": "Ge2–H17", "group": "H", "length_ang": 1.541, "bond_order": 0.97, "charge": -0.07, "angle_from_the_leaving_atom": 105}], "other_changing_bonds": [{"atoms": "H3–O4", "length_ang": 1.403, "bond_order": 0.26}, {"atoms": "O4–O5", "length_ang": 1.737, "bond_order": 0.63}, {"atoms": "F9–H22", "length_ang": 1.065, "bond_order": 0.49}, {"atoms": "O10–H22", "length_ang": 1.308, "bond_order": 0.34}]}, {"point": "the products' complex", "molecules": "Ge₂H₇OF + C₂H₄O₂ + 3 H₂O", "free_energy_at_25_C_kJ_per_mol": {"ωB97M-V": -360.8, "PBE0-D3(BJ)": -350.4, "r²SCAN-D4": -345.8, "LC-ωPBE-D3(BJ)": -360.1, "ωB97M-V in C-PCM": -349.6}, "energy_without_thermal_terms_by_ωB97M-V_kJ_per_mol": -427.2, "centre": "Ge2", "centre's_charge": 0.71, "centre's_neighbours": [{"atoms": "Ge2–H3", "group": "H(O), which leaves", "length_ang": 3.91, "bond_order": 0, "charge": 0.39}, {"atoms": "Ge2–Ge1", "group": "GeH₃", "length_ang": 2.431, "bond_order": 0.97, "charge": 0.27}, {"atoms": "Ge2–F9", "group": "F", "length_ang": 1.899, "bond_order": 0.46, "charge": -0.62, "hydrogen_bonds_accepted": 1}, {"atoms": "Ge2–O12", "group": "OH₂", "length_ang": 2.449, "bond_order": 0.19, "charge": -0.75, "hydrogen_bonds_accepted": 0}, {"atoms": "Ge2–H16", "group": "H", "length_ang": 1.534, "bond_order": 0.94, "charge": -0.09}, {"atoms": "Ge2–H17", "group": "H", "length_ang": 1.529, "bond_order": 0.94, "charge": -0.1}]}], "barrier": {"at_25_C_kJ_per_mol": {"ωB97M-V": 131.2, "PBE0-D3(BJ)": 100.4, "r²SCAN-D4": 69.5, "LC-ωPBE-D3(BJ)": 147.9, "ωB97M-V in C-PCM": 143.5}, "range_over_the_methods_kJ_per_mol": 78.4, "that_range_as_percent_of_ωB97M-V's_barrier": 60, "by_ωB97M-V_it_runs": "from the separate reactants to saddle 1", "its_parts_by_ωB97M-V_kJ_per_mol": {"energy_in_a_vacuum": 104.5, "the_continuum": -13.8, "zero_point_energy": -6.5, "thermal_enthalpy": 3.1, "minus_T_times_entropy": 44.0}, "the_same_rise_by_the_structures'_B3LYP-D4_kJ_per_mol": 90.1}, "rates": [{"celsius": 25, "barrier_by_ωB97M-V_kJ_per_mol": 131.2, "log10_of_the_rate_per_second_with_1_mol_per_L_of_etchant_with_its_parts_together": {"ωB97M-V": -10.2, "PBE0-D3(BJ)": -4.8, "r²SCAN-D4": 0.6, "LC-ωPBE-D3(BJ)": -13.1, "ωB97M-V in C-PCM": -12.3}}, {"celsius": 80, "barrier_by_ωB97M-V_kJ_per_mol": 140.1, "log10_of_the_rate_per_second_with_1_mol_per_L_of_etchant_with_its_parts_together": {"ωB97M-V": -7.9, "PBE0-D3(BJ)": -3.3, "r²SCAN-D4": 1.3, "LC-ωPBE-D3(BJ)": -10.3, "ωB97M-V in C-PCM": -9.7}}], "net_reaction": {"about": "That bond's reaction with the neutral reagent, between separate molecules in the continuum with no explicit water, each at 1 mol/L but for water, which is pure. The path's own products may differ from these, as by taking up water. Against eight measured equilibria, ωB97M-V's net reactions are 28 kJ/mol (109%) too favourable for the four in which HF replaces a borate's OH, and 6 (47%) off on average for the rest.", "smiles": "CC(=O)OO + [GeH3][GeH3] >> CC(=O)O + [OH][GeH2][GeH3]", "free_energy_at_25_C_kJ_per_mol": {"ωB97M-V": -356.8, "PBE0-D3(BJ)": -349.7, "r²SCAN-D4": -343.2, "LC-ωPBE-D3(BJ)": -358.4, "CCSD(T)": -363.6, "ωB97M-V in C-PCM": -346.5}, "energy_without_thermal_terms_by_ωB97M-V_kJ_per_mol": -364.6}, "starts_in_the_search": 7667, "doubts": ["Some of these results are doubtful; see the notes after them."], "series": ["Ge–H, with H or GeH₃ on the centre, in which what changes is the number of GeH₃ groups on the centre", "Ge(GeH₃)–H, with H or OH on the centre, in which what changes is the number of OH groups on the centre", "Ge(GeH₃)–H, with H or F on the centre, in which what changes is the number of F groups on the centre", "GeH₂(GeH₃)–H with each etchant"], "structures_ang": {"the separate cluster": ["Ge -0.333 -0.964 0.664", "Ge 0.333 0.964 -0.664", "H 0.904 -1.778 1.098", "H -1.261 -1.890 -0.148", "H -1.086 -0.516 1.933", "H -0.903 1.782 -1.091", "H 1.267 1.886 0.146", "H 1.079 0.516 -1.937"], "the reactants' complex": ["Ge 2.706 1.532 0.525", "Ge 1.078 3.022 -0.499", "H 0.936 2.741 -2.007", "O 0.031 -1.887 0.489", "O 0.598 -1.787 -0.816", "C 0.169 -0.715 -1.522", "C 0.926 -0.601 -2.808", "O -0.698 0.043 -1.141", "F -3.789 -1.082 1.364", "O -2.298 -2.975 0.115", "O -0.013 -0.098 2.705", "O -2.115 0.601 1.155", "H 4.132 1.898 0.062", "H 2.655 1.669 2.062", "H 2.446 0.059 0.167", "H -0.304 2.877 0.165", "H 1.538 4.486 -0.328", "H -0.867 -2.343 0.333", "H 1.664 0.208 -2.682", "H 0.230 -0.313 -3.608", "H 1.449 -1.530 -3.062", "H -2.930 -2.383 0.583", "H -1.641 0.399 0.315", "H -2.390 -3.841 0.542", "H 0.692 0.564 2.788", "H 0.267 -0.673 1.965", "H -3.057 -0.327 1.292", "H -1.415 0.455 1.845"], "saddle 1": ["Ge -2.661 1.886 -1.610", "Ge -0.255 2.050 -1.945", "H 0.502 0.935 -1.019", "O 1.217 -0.238 -0.735", "O 2.116 -1.656 -0.294", "C 2.238 -1.789 0.998", "C 3.151 -2.935 1.378", "O 1.702 -1.075 1.848", "F -2.305 -1.008 0.628", "O -0.722 0.110 1.996", "O -0.547 2.787 1.624", "O -0.846 -1.675 -1.532", "H -3.168 0.514 -2.084", "H -3.009 2.089 -0.125", "H -3.338 2.994 -2.443", "H 0.360 3.385 -1.478", "H 0.190 1.750 -3.390", "H 0.451 -0.810 -1.080", "H 4.083 -2.500 1.774", "H 3.388 -3.581 0.524", "H 2.672 -3.515 2.179", "H -1.597 -0.489 1.230", "H -0.654 1.085 1.815", "H 0.180 -0.272 1.844", "H -1.284 3.075 1.062", "H 0.247 3.023 1.118", "H -1.457 -1.514 -0.776", "H -0.655 -2.626 -1.507"], "the products' complex": ["Ge -0.728 0.301 -2.367", "Ge -1.907 1.267 -0.472", "H 0.613 0.480 2.412", "O 0.507 1.190 3.085", "O 0.986 -0.665 1.075", "C 1.862 -0.551 0.209", "C 2.482 -1.732 -0.475", "O 2.341 0.610 -0.168", "F -1.067 2.969 -0.434", "O -1.082 -2.492 0.783", "O 1.272 2.701 0.905", "O -3.015 -0.910 -0.301", "H -0.084 -1.038 -1.975", "H -1.742 0.053 -3.501", "H 0.359 1.273 -2.863", "H -3.339 1.772 -0.690", "H -1.564 0.884 0.968", "H 1.890 1.412 0.292", "H 1.842 -2.616 -0.369", "H 3.452 -1.934 0.009", "H 2.673 -1.513 -1.534", "H -0.447 1.234 3.252", "H -0.294 -1.912 0.897", "H -0.785 -3.198 0.189", "H 0.446 2.885 0.402", "H 0.960 2.353 1.774", "H -2.333 -1.543 0.048", "H -3.299 -1.278 -1.152"]}, "notes_on_the_results": {"doubts": ["The structures' own method gives a barrier 41 kJ/mol lower, so ωB97M-V's own saddle may lie elsewhere."]}, "run_times": ["search by a learned potential (OrbMol-v2) plus a model of solvation (28 atoms): 853 s on 32 vCPUs (AMD EPYC).", "convergence of saddles, with the descents to their ends, by B3LYP-D4 in C-PCM water, in PySCF (28 atoms): 1,197 s on 8 vCPUs (AMD EPYC).", "relaxation of the lowest candidates by B3LYP-D4 in C-PCM water, in PySCF, 2 runs (28 atoms): 564 to 630 s each on 8 vCPUs (Intel Xeon).", "vibrations by B3LYP-D4 in C-PCM water, in PySCF, 3 runs (28 atoms): 539 to 1,017 s each on 32 vCPUs (AMD EPYC).", "search by a learned potential (OrbMol-v2) plus a model of solvation, 4 runs (8 to 9 atoms): 21 to 279 s each on 4 vCPUs (AMD EPYC).", "relaxation of the lowest candidates by B3LYP-D4 in C-PCM water, in PySCF, 5 runs (8 to 20 atoms): 21 to 468 s each on 4 vCPUs (AMD EPYC).", "vibrations by B3LYP-D4 in C-PCM water, in PySCF, 4 runs (8 to 9 atoms): 50 to 104 s each on 4 vCPUs (AMD EPYC).", "search by a learned potential (OrbMol-v2) plus a model of solvation (20 atoms): 1,059 s on 16 vCPUs (AMD EPYC).", "vibrations by B3LYP-D4 in C-PCM water, in PySCF (20 atoms): 291 s on 16 vCPUs (AMD EPYC).", "def2-TZVPD single points in PySCF, in four functionals in SMD water, and in ωB97M-V also in C-PCM and a vacuum, 3 runs (28 atoms): 653 to 729 s each on 8 vCPUs (AMD EPYC, Intel Xeon).", "def2-TZVPD single points in PySCF, in four functionals in SMD water, and in ωB97M-V also in C-PCM and a vacuum, 5 runs (8 to 20 atoms): 44 to 372 s each on 4 vCPUs (AMD EPYC)."]}